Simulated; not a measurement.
{"formula": "BaB2O4", "space_group": "R3c", "property": "band gap under pressure", "method": {"name": "r²SCAN, from cells of slightly less and more volume with the shape and atoms relaxed, at 0 K", "program": "dft", "known_error": "In our tests of r²SCAN on nine mostly stiff crystals without moments, the gap's dE/d ln V was on average 1.0 eV from the measured one and its dE/dP 7 meV per GPa, though a soft crystal's error per GPa can be many times that."}, "notes": ["The remaining notes are on the crystal's structure and ground state.", "A real form can lie above another if it is made at high pressure or temperature. DFT can also misrank two forms, as r²SCAN puts rutile above anatase, and hcp Co above bcc.", "The gap in r²SCAN is typically 20 to 30% too narrow, by our tests."], "values": {"gap_slope_with_pressure_meV_per_GPa": 85.1, "gap_slope_with_log_volume_eV": -4.09, "least_direct_gap_slope_with_log_volume_eV": -4.38, "hydrostatic_bulk_modulus_GPa": 48.1}, "measured": ["Measured: bulk modulus 60.6 GPa (β)."], "structure": {"cell": {"a": 12.57, "c": 12.701}, "sites": [["Ba", "18b", 0.0032, 0.3601, 0], ["B", "18b", 0.1232, 0.0221, 0.1382], ["B", "18b", 0.1296, 0.0426, 0.8761], ["O", "18b", 0.0218, 0.1186, 0.6357], ["O", "18b", 0.0413, 0.1241, 0.3782], ["O", "18b", 0.1417, 0.4288, 0.8116], ["O", "18b", 0.1696, 0.4177, 0.5374]], "relaxed_in": "r²SCAN", "starting_structure": "a measured one from the Crystallography Open Database"}, "ground_state": {"method": "r²SCAN", "program": "dft", "energy_above_hull_meV_per_atom": 8, "band_gap_eV": 5.46, "magnetic_order": "none"}, "notes_on_the_results": {"notes": ["With 2% less and more volume (steps of 0.02 in ln V), and the shape and atoms relaxed, the pressure changes by +1.02 and −0.90 GPa, which is a bulk modulus of 48.1 GPa. Each 1% of volume changes a by 0.14% and c by 0.73%.", "The r²SCAN gap changes by +84 meV when squeezed and by −80 meV when stretched, so dE/d ln V is −4.09 eV and dE/dP is 85.1 meV per GPa.", "The least direct gap changes by +90 meV when squeezed and by −86 meV when stretched, so its dE/d ln V is −4.38 eV and its dE/dP is 91.0 meV per GPa.", "The remaining notes are on the crystal's structure and ground state.", "The crystal lies 8 meV per atom above another structure of this formula, one from our own calculations in space group P2_1/c."]}, "run_times": {"this_property": ["r²SCAN relaxation in a fixed cell, 5 runs (42 atoms, 108 k-points): from 30 s (3 steps) to 56 s (4 steps) on 16 vCPUs (AMD EPYC), summing to 3.9 min.", "r²SCAN single point with band energies, 3 runs (42 atoms, 3×3×3 k-mesh, bands at 25 k-points): 25 to 26 s each on 16 vCPUs (AMD EPYC), summing to 76 s.", "Together these used 82 vCPU-minutes."]}}